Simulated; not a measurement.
{"formula": "ZnMnTi(PO4)3", "space_group": "Cc", "property": "lattice thermal conductivity", "of": {"temperature_K": 600}, "method": {"name": "the phonons' Boltzmann equation with three-phonon, four-phonon and isotope scattering but none by spins, and wave-like tunnelling between branches, on forces from r²SCAN+U", "program": "The DFT code, phono3py 4.13 and FourPhonon 1.3, with our own scripts for the force constants", "known_error": "In our tests near 300 K, some in PBEsol, crystals that were too anharmonic for this method or had imaginary modes came out at 0.3 to 4 times the measured value."}, "notes": ["The crystal is taken as perfectly ordered, and any mixing of its elements on one kind of site, as in a solid solution, would usually lower the conductivity, and greatly if their masses differ widely.", "The forces are those of the ferromagnetic state that was calculated, at 0 K. Heat that the spins carry is left out, and so is their scattering of phonons. That scattering would lower the lattice's part, above all where the spins are disordered. In our test at 300 K, MnF₂, MnO and MnTe, and NiO and Fe₂O₃ with a U, came out at 0.7 to 1.4 times their measured conductivities, but Cr₂O₃ at 3.4 times.", "Wavevectors q are in the reciprocal axes of the conventional cell.", "The remaining notes are on the crystal's structure and ground state.", "In our tests on oxides, the gap in r²SCAN with a U missed measured ones by 0.5 eV on average, and was about as often too wide as too narrow.", "r²SCAN+U can choose the wrong magnetic order, or give one to a crystal that really has none.", "With a U, an order of the d orbitals can distort a crystal far more than it really does."], "caution": "Some of these results are doubtful; see the notes after them.", "structure": {"cell": {"a": 14.432, "b": 8.515, "c": 8.566, "beta": 124.59}, "sites": [["Zn", "4a", 0, 0.246, 0], ["Mn", "4a", 0.1405, 0.2543, 0.8564], ["Ti", "4a", 0.353, 0.2483, 0.6438], ["P", "4a", 0.0976, 0.3998, 0.4505], ["P", "4a", 0.2447, 0.041, 0.2562], ["P", "4a", 0.3948, 0.3976, 0.0425], ["O", "4a", 0.0118, 0.325, 0.2536], ["O", "4a", 0.0811, 0.3507, 0.5998], ["O", "4a", 0.0814, 0.4192, 0.9315], ["O", "4a", 0.1517, 0.1439, 0.1003], ["O", "4a", 0.1947, 0.0631, 0.8332], ["O", "4a", 0.2135, 0.3492, 0.4978], ["O", "4a", 0.2827, 0.3543, 0.0057], ["O", "4a", 0.303, 0.0622, 0.6868], ["O", "4a", 0.3399, 0.146, 0.4148], ["O", "4a", 0.4021, 0.3436, 0.8778], ["O", "4a", 0.4128, 0.4218, 0.5545], ["O", "4a", 0.4846, 0.326, 0.2368]], "relaxed_in": "r²SCAN+U (U = 1.7 eV on Mn and 1.4 eV on Ti)", "starting_structure": "a calculated one from the Materials Project"}, "values": {"conductivity_W_per_m_K": null}, "ground_state": {"method": "r²SCAN+U", "program": "dft", "energy_above_hull_meV_per_atom": 31, "magnetic_order": "ferromagnetic"}, "notes_on_the_results": {"notes": ["The conductivity isn't settled, since at 600 K the calculated widths of its phonons are on average 14.4% of their frequencies, and we trust this perturbation theory only up to 8%. Without four-phonon scattering, whose calculated rates are unsure once they are so high, the mean width would be 8.7%. The fitted force constants give no imaginary phonon.", "The solution itself came to 1.26 W/(m K), as a mean over directions. That and the figures below may be far off, and count as no values. In our tests, crystals that were too anharmonic mostly came out at 0.4 to 0.9 times their measured conductivities, but CuI at 4 times. The force constants were fitted to the forces in 142 randomly displaced supercells, with Born charges found by perturbation theory with PBEsol+U, on the crystal as relaxed in that, with a U of 3.9 eV on Mn.", "By direction, the solution came to 1.19 W/(m K) along a, 1.34 along b and 1.10 along c, and its principal values are 1.07, 1.34 and 1.37. The lowest lies 17° from c.", "The heat capacity is 2.98 MJ/(m³ K). In displacements as large as classical thermal motion's, the cubic forces are 19% of the harmonic ones. The strongest bonds set that figure, which says little of a loosely held atom. Over all the modes, most of which carry little heat, the phonons' widths are on average 14.4% of their frequencies, and would be 8.7% without four-phonon scattering. Four-phonon collisions make 33% of the scattering of those that carry the heat.", "Half of the heat is carried by phonons below 152 cm⁻¹, and nine tenths below 978, in a spectrum that reaches 1254 and whose widest gap runs from 691 to 915. Half is carried by free paths of over 0.31 nm, in modes that hold 4.9% of the heat capacity. Half is carried by phonons that are faster than 1.6 km/s, and half by those that live longer than 0.21 ps. These medians follow whichever modes still carry the heat, so more scattering can raise them.", "By frequency, in steps of 200 cm⁻¹ from zero, the shares of the heat are 60, 16, 10, 2, 2 and 7%, with 2% above 1200. By branch, counted from the lowest at each wavevector, the first 6 carry 9, 21, 2, 5, 1 and 1%, and the other 102 together 61%.", "These are the 8 modes with the largest shares of the heat on this mesh of 150 wavevectors, each with its number of equivalent wavevectors, its frequency, speed and lifetime, and their joint share: branch 2 at q = (1/3, 0, 0), ×2, 37 cm⁻¹, 4.1 km/s, 2.0 ps, 4.7%; branch 2 at q = (0, 0, 1/5), ×2, 39 cm⁻¹, 3.9 km/s, 1.9 ps, 4.0%; branch 2 at q = (0, 1/5, 0), ×2, 30 cm⁻¹, 3.4 km/s, 2.5 ps, 3.5%; branch 2 at q = (1/3, 1/5, −1/5), ×4, 48 cm⁻¹, 3.5 km/s, 0.96 ps, 2.6%; branch 1 at q = (0, 0, 1/5), ×2, 29 cm⁻¹, 3.9 km/s, 0.81 ps, 1.7%; branch 2 at q = (0, 1/5, 1/5), ×4, 43 cm⁻¹, 2.6 km/s, 1.00 ps, 1.6%; branch 4 at q = (1/3, 0, −1/5), ×2, 63 cm⁻¹, 6.6 km/s, 0.26 ps, 1.5%; branch 2 at q = (1/3, 1/5, 0), ×4, 45 cm⁻¹, 3.4 km/s, 0.57 ps, 1.5%. The modes nearest Γ also stand for the longer waves that the mesh misses, so their shares, and those of the lowest frequencies, depend on the mesh. The four-phonon rates are sampled at random, so the lifetime and share of a mode that is scattered mostly that way can be far off.", "It would be 10% higher without four-phonon scattering, the same with one isotope of each element, and the same by relaxation times, which treat every collision as resisting the flow. Tunnelling between modes gives 86% of it, or 1.1 W/(m K), which is left out of the shares of the heat above. In grains of 100 nm, whose walls scatter every phonon, it is 1.26 W/(m K), or 100% as much. That includes 1.1 W/(m K) of tunnelling, which was calculated again with the walls' scattering added to the modes' widths. Of the heat in those grains, tunnelling aside, half is carried below 156 cm⁻¹ and nine tenths below 979, and the lowest three branches carry 30%. With tunnelling, the conductivity within such a grain is 1.19 W/(m K) along a, 1.34 along b and 1.09 along c. Tunnelling isn't calculated again for the mean values without four-phonon scattering and with one isotope of each element, but is held at 1.1 W/(m K).", "By the fitted force constants, the lowest optical mode at Γ is 59 cm⁻¹, with 85% of its kinetic energy on Zn; and the lowest mode of the waves that double the cell, at q = (1, 0, 1/2), is 37 cm⁻¹, with 60% of its kinetic energy on Zn and 21% on O. Under 40 cm⁻¹ the fit can be off by tens of cm⁻¹, and can hide a weak instability. A mode can be low because its atoms are heavy, so these shares needn't show which atom is held most loosely.", "At 600 K its phonons are strongly damped. Heat then also shifts their frequencies, which is left out, and can change the value by a third or more.", "A separate calculation of its harmonic spectrum, by frozen waves, found no imaginary mode at its own wavevectors.", "The remaining notes are on the crystal's structure and ground state.", "The crystal's relaxation began in space group R3c with 36 atoms in the primitive cell, and didn't keep that symmetry.", "The gap depends on the magnetic order: on the k-points of the final runs in r²SCAN+U, an order with opposed spins at +4.3 meV per Mn has a gap about 0.4 eV wider than the given order's."]}, "run_times": {"this_property": ["Drawing of randomly displaced supercells: 10 s on 4 vCPUs (AMD EPYC).", "r²SCAN+U single point, 146 runs (spin-polarised): from 19 s (108 atoms, 4 k-points) to 5.2 min (180 atoms, 4 k-points) on 16 vCPUs, summing to 4.7 h.", "PBEsol+U single point, 2 runs (36 atoms, 24 k-points, spin-polarised): 82 to 85 s each on 4 vCPUs (Intel Xeon).", "PBEsol+U single point (36 atoms, 105 k-points, spin-polarised): 37 s on 16 vCPUs (AMD EPYC).", "PBEsol+U search for the lowest filling of the orbitals (36 atoms, 6 k-points, spin-polarised, light settings): 59 s on 4 vCPUs (Intel Xeon).", "PBEsol+U relaxation (36 atoms, 24 k-points, spin-polarised, 10 steps): 32 s on 16 vCPUs (AMD EPYC).", "PBEsol+U single point with band energies, 4 runs (36 atoms, 105 k-points, spin-polarised): from 50 s (bands at 75 k-points) to 99 s (bands at 15 k-points) on 16 vCPUs, summing to 5.4 min.", "PBEsol+U DFPT permittivity and Born charges with their ground state (36 atoms, 60 k-points, further k-points of its own for the field's response, spin-polarised): 7.0 min on 16 vCPUs (Intel Xeon).", "phono3py and FourPhonon, phonon Boltzmann transport with three-phonon scattering and randomly sampled four-phonon processes, after a fit of force constants to given forces (36 atoms, 150 three-phonon q-points): 52 min on 32 vCPUs (AMD EPYC).", "Together these used 107 vCPU-hours."]}}